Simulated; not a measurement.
{"subject": "Diffusion of N along the Σ3 (110) twist boundary of W (bcc)", "series": ["Solutes and the host's own atoms diffusing along the Σ3 (110) twist boundary of W (bcc), in which the moving element changes", "Diffusion of N along grain boundaries of W (bcc), in which the boundary changes", "Diffusion of N along the Σ3 (110) twist boundary of metals, in which the host changes"], "method": "Plane-wave PAW r²SCAN, at a cutoff of 510 eV, with no spin–orbit coupling, zero-point energy, tunnelling or entropy. The periodic cell has 156 sites and one defect, 9.5 Å from its images. Its size is fixed, as are the atoms at its second boundary, 15.9 Å away on one side and 13.4 Å on the other side. The perfect crystal's cell has 128 sites, and meshes that are about as dense. A learned potential proposed the defect's forms and the hops between them, some of several atoms at once, within about 4.5 Å of the boundary. An optimiser of ours then relaxed on r²SCAN's forces the forms that might be lowest, and the forms and saddles of the lowest routes, aiming at 0.03 eV/Å, on 4 k-points and with a Gaussian smearing of 0.25 eV. Those runs had no spin. Hops in which atoms pass from site to site in a ring round the cell were left out. Each relaxed hop was traced from end to end, in steps that move no atom by more than about 1 Å, so a short one may have no points but its ends and its top. No frequencies were calculated. Each energy is a single point on 25 k-points, with a search for lower electronic states, extrapolated from a smearing of 0.15 eV. There the program solves a few k-points and interpolates to the rest, and the search's trials take a coarser mesh. The other methods are such single points on r²SCAN's deciding structures, on 25 k-points, scaled to their own volume of W: PBEsol (480 eV, lengths × 0.9952) and RPBE (480 eV, lengths × 1.0091). Lengths, charges and moments are r²SCAN's. A route is a chain of hops that carries N on without end, at least partly along the named direction, and its migration barrier is its highest point over that defect's lowest form. Each activation energy counts from the lowest state in its own cell, so where the boundary binds the mover it can have a higher one than the crystal and still carry more. An activation energy adds the cost of forming that defect from the lowest state of N in the same cell, with the host's atoms taken from or given to the perfect crystal. N was made to travel only as an interstitial.", "known_errors": "In random cases without a gap, a second search, twice as hard and on another potential, changed the easiest direction's value by 0.03 eV on average (2% of the mean value), and by over 0.1 eV in 4 of 32, and the other direction's by 0.02 eV on average (1% of the mean value), and by over 0.1 eV in 3 of 32. In tests, mostly of metals' grain boundaries, a new search in a cell of about twice the area changed the easiest direction's value by 0.15 eV on average (8% of the mean value), and by over 0.1 eV in 7 of 12, and the other direction's by 0.13 eV on average (6% of the mean value), and by over 0.1 eV in 3 of 11. One ordered boundary or interface at 0 K isn't a real one, which is more disordered and has many routes.", "lab_check": "This sort missed its lab check, of activation energies in metals. Differences between guests in one metal were off by 0.41 eV, or 148% of their measured size. Differences between metals' self-diffusion were off by 0.50 eV, or 54% of their measured size. Most guests' measurements are of the triple product, which includes segregation, and were compared with the route's top over the guest in the perfect crystal. The median of three of our higher-energy boundaries stood for a polycrystal. Each was taken in its easiest direction, though a real polycrystal needs the harder ones too.", "clean_boundary": {"method": "r²SCAN", "crystal": "bcc", "sigma": 3, "disorientation_deg": 60.0, "energy_J_m2": 0.885, "excess_volume_A": 0.08, "work_of_separation_J_m2": 6.17, "roomiest_hole_radius_A": 1.96, "roomiest_hole_radius_in_the_bulk_A": 1.77, "repeat_in_coincidence_cells": 1, "found_by": "A search of 3,055 trials on interatomic potentials, ranked by the learned PET-MAD, varied the grains' slide, the boundary's number of atoms and its repeat, at the crystal's composition. r²SCAN relaxed the lowest candidates, and this is the lowest of those that ended soundly, or the simplest that ties with it."}, "in_the_perfect_crystal": [{"defect": "N on a site", "searched": {"PET-MAD": {"starts": 5, "forms": 1}, "r²SCAN": {"forms": 1}}, "forms": [{"form": "A", "N": {"neighbours_A": {"W": [2.04, 2.14, 2.14, 2.14, 2.15]}, "next_atom_beyond_those_A": 3.46, "Voronoi_volume_A3": 13.1, "from_the_nearest_W_site_A": 1.36, "Bader_charge_e": -1.5}, "over_the_lowest_form_eV": {"r²SCAN": 0.0}}], "lowest_form_over_the_lowest_state_of_N_here_eV": {"r²SCAN": 0.93, "PBEsol": 0.8, "RPBE": 0.73}}, {"defect": "N as an interstitial", "searched": {"PET-MAD": {"starts": 18, "forms": 1, "paths": 9}, "r²SCAN": {"forms": 1, "paths": 1}}, "forms": [{"form": "A", "N": {"neighbours_A": {"W": [1.91, 1.91, 2.21, 2.21, 2.21, 2.21]}, "next_atom_beyond_those_A": 3.56, "Voronoi_volume_A3": 9.4, "Bader_charge_e": -1.66}, "over_the_lowest_form_eV": {"r²SCAN": 0.0}}], "lowest_form_over_the_lowest_state_of_N_here_eV": {"r²SCAN": 0.0, "PBEsol": 0.0, "RPBE": 0.0}, "main_hops": [{"hop": 1, "between_forms": ["A", "A"], "atoms_that_move_A": [["N", 1.59]], "N_at_the_top": {"neighbours_A": {"W": [1.95, 1.95, 1.95, 1.95]}, "next_atom_beyond_those_A": 2.89, "Voronoi_volume_A3": 10.0, "Bader_charge_e": -1.54}, "top_over_its_two_ends_eV": {"r²SCAN": [0.82, 0.82]}, "top_over_the_lowest_form_eV": {"r²SCAN": 0.82}}], "lowest_route_in_any_direction": {"hops_in_a_repeat": 2, "repeat_A": 3.17, "highest_hop": 1, "migration_barrier_eV": {"r²SCAN": 0.82, "PBEsol": 0.76, "RPBE": 0.68}}}], "at_the_boundary": [{"defect": "N on a site", "searched": {"PET-MAD": {"starts": 28, "forms": 12}, "r²SCAN": {"forms": 2}}, "forms": [{"form": "A", "N": {"height_A": 1.23, "neighbours_A": {"W": [2.05, 2.08, 2.09, 2.16, 2.17]}, "next_atom_beyond_those_A": 3.45, "Voronoi_volume_A3": 12.8, "from_the_nearest_W_site_A": 1.46, "Bader_charge_e": -1.54}, "over_the_lowest_form_eV": {"r²SCAN": 0.0}}], "lowest_form_over_the_lowest_state_of_N_here_eV": {"r²SCAN": 1.82, "PBEsol": 1.8, "RPBE": 1.61}}, {"defect": "N as an interstitial", "searched": {"PET-MAD": {"starts": 160, "forms": 37, "paths": 700}, "r²SCAN": {"forms": 8, "paths": 11, "further_tops_looked_at": 16}}, "forms": [{"form": "A", "N": {"height_A": 0.08, "neighbours_A": {"W": [2.02, 2.02, 2.07, 2.07, 2.24, 2.25]}, "next_atom_beyond_those_A": 3.33, "Voronoi_volume_A3": 9.4, "Bader_charge_e": -1.66}, "over_the_lowest_form_eV": {"r²SCAN": 0.0}}, {"form": "B", "N": {"height_A": 1.05, "neighbours_A": {"W": [1.95, 1.95, 2.18, 2.18, 2.24, 2.25]}, "next_atom_beyond_those_A": 3.56, "Voronoi_volume_A3": 9.5, "Bader_charge_e": -1.66}, "over_the_lowest_form_eV": {"r²SCAN": 0.75}}, {"form": "C", "N": {"height_A": 1.22, "neighbours_A": {"W": [1.94, 1.94, 2.18, 2.18, 2.24, 2.25]}, "next_atom_beyond_those_A": 3.56, "Voronoi_volume_A3": 9.5, "Bader_charge_e": -1.66}, "over_the_lowest_form_eV": {"r²SCAN": 0.76}}, {"form": "D", "N": {"height_A": 0.06, "neighbours_A": {"W": [1.94, 1.97, 2.1, 2.18, 2.21, 2.34]}, "next_atom_beyond_those_A": 3.22, "Voronoi_volume_A3": 9.6, "Bader_charge_e": -1.64}, "over_the_lowest_form_eV": {"r²SCAN": 0.79}}, {"form": "E", "N": {"height_A": 0.11, "neighbours_A": {"W": [1.94, 1.97, 2.1, 2.18, 2.22, 2.33]}, "next_atom_beyond_those_A": 3.22, "Voronoi_volume_A3": 9.6, "Bader_charge_e": -1.64}, "over_the_lowest_form_eV": {"r²SCAN": 0.8}}, {"form": "F", "N": {"height_A": 0.11, "neighbours_A": {"W": [1.94, 1.97, 2.1, 2.18, 2.22, 2.33]}, "next_atom_beyond_those_A": 3.22, "Voronoi_volume_A3": 9.6, "Bader_charge_e": -1.64}, "over_the_lowest_form_eV": {"r²SCAN": 0.8}}, {"form": "G", "N": {"height_A": 0.06, "neighbours_A": {"W": [1.94, 1.97, 2.1, 2.18, 2.21, 2.34]}, "next_atom_beyond_those_A": 3.23, "Voronoi_volume_A3": 9.6, "Bader_charge_e": -1.64}, "over_the_lowest_form_eV": {"r²SCAN": 0.8}}], "lowest_form_over_the_lowest_state_of_N_here_eV": {"r²SCAN": 0.0, "PBEsol": 0.0, "RPBE": 0.0}, "main_hops": [{"hop": 1, "between_forms": ["E", "C"], "atoms_that_move_A": [["N", 1.65]], "N_at_the_top": {"height_A": 0.64, "neighbours_A": {"W": [1.94, 1.95, 1.98, 1.98]}, "next_atom_beyond_those_A": 2.81, "Voronoi_volume_A3": 10.3, "Bader_charge_e": -1.52}, "top_over_its_two_ends_eV": {"r²SCAN": [1.01, 1.04]}, "top_over_the_lowest_form_eV": {"r²SCAN": 1.8}}, {"hop": 2, "between_forms": ["F", "C"], "atoms_that_move_A": [["N", 1.65]], "N_at_the_top": {"height_A": 0.64, "neighbours_A": {"W": [1.94, 1.95, 1.98, 1.98]}, "next_atom_beyond_those_A": 2.82, "Voronoi_volume_A3": 10.3, "Bader_charge_e": -1.52}, "top_over_its_two_ends_eV": {"r²SCAN": [1.01, 1.04]}, "top_over_the_lowest_form_eV": {"r²SCAN": 1.8}}, {"hop": 3, "between_forms": ["D", "B"], "atoms_that_move_A": [["N", 1.62]], "N_at_the_top": {"height_A": 0.47, "neighbours_A": {"W": [1.95, 1.95, 1.98, 1.98]}, "next_atom_beyond_those_A": 2.8, "Voronoi_volume_A3": 10.3, "Bader_charge_e": -1.52}, "top_over_its_two_ends_eV": {"r²SCAN": [1.01, 1.06]}, "top_over_the_lowest_form_eV": {"r²SCAN": 1.8}}, {"hop": 4, "between_forms": ["B", "G"], "atoms_that_move_A": [["N", 1.62]], "N_at_the_top": {"height_A": 0.47, "neighbours_A": {"W": [1.94, 1.95, 1.98, 1.98]}, "next_atom_beyond_those_A": 2.81, "Voronoi_volume_A3": 10.3, "Bader_charge_e": -1.52}, "top_over_its_two_ends_eV": {"r²SCAN": [1.06, 1.01]}, "top_over_the_lowest_form_eV": {"r²SCAN": 1.81}}, {"hop": 5, "between_forms": ["F", "E"], "atoms_that_move_A": [["N", 1.37]], "N_at_the_top": {"height_A": 0.13, "neighbours_A": {"W": [1.95, 1.95, 1.97, 1.97]}, "next_atom_beyond_those_A": 2.9, "Voronoi_volume_A3": 10.4, "Bader_charge_e": -1.54}, "top_over_its_two_ends_eV": {"r²SCAN": [1.09, 1.09]}, "top_over_the_lowest_form_eV": {"r²SCAN": 1.88}}], "lowest_route_along_[1-12]": {"hops_in_a_repeat": 8, "repeat_A": {"[1-12]": 7.76, "[1-1-1]": 0.0}, "highest_hop": 4, "migration_barrier_eV": {"r²SCAN": 1.81, "PBEsol": 1.78, "RPBE": 1.6}}, "lowest_route_along_[1-1-1]": {"hops_in_a_repeat": 3, "repeat_A": {"[1-12]": 0.0, "[1-1-1]": 2.74}, "highest_hop": 5, "migration_barrier_eV": {"r²SCAN": 1.88, "PBEsol": 1.87, "RPBE": 1.68}}}], "result": {"in the perfect crystal": {"carried_in_r²SCAN_by": "N as an interstitial", "activation_energy_eV": {"r²SCAN": 0.82, "PBEsol": 0.76, "RPBE": 0.68}}, "along [1-12]": {"carried_in_r²SCAN_by": "N as an interstitial", "activation_energy_eV": {"r²SCAN": 1.81, "PBEsol": 1.78, "RPBE": 1.6}}, "along [1-1-1]": {"carried_in_r²SCAN_by": "N as an interstitial", "activation_energy_eV": {"r²SCAN": 1.88, "PBEsol": 1.87, "RPBE": 1.68}}, "segregation_energy_eV_negative_if_bound": {"r²SCAN": -1.71, "PBEsol": -1.67, "RPBE": -1.56}, "easiest_top_over_the_lowest_state_in_the_perfect_crystal_eV": {"r²SCAN": 0.09, "PBEsol": 0.1, "RPBE": 0.04}, "easiest_direction_less_the_perfect_crystal_eV": {"r²SCAN": 0.98, "PBEsol": 1.02, "RPBE": 0.92}, "agreement": "The methods agree on the sign. In r²SCAN, PBEsol and RPBE the activation energy is higher along the boundary. They span 0.10 eV, or 10% of the largest.", "with_the_segregation_energy_counted": {"about": "That difference plus the segregation energy is the change in the activation energy of the flux of N, while it's dilute and in equilibrium with the perfect crystal. A strongly bound one soon fills its sites, and then gains less.", "easiest_direction_less_the_perfect_crystal_eV": {"r²SCAN": -0.73, "PBEsol": -0.66, "RPBE": -0.64}, "agreement": "The methods agree on the sign. In r²SCAN, PBEsol and RPBE that flux has a lower activation energy along the boundary. They span 0.09 eV, or 12% of the largest."}, "log10_rates": {"about": "The common logarithm of (kT/h) exp(−E/kT), per second, with that activation energy as E. The prefactor is assumed, and entropies and correlation are left out, so it may be off by a few powers of ten.", "at_100_C": {"easiest direction": {"r²SCAN": -11.6, "PBEsol": -11.2, "RPBE": -8.7, "spread": 2.9}, "perfect crystal": {"r²SCAN": 1.8, "PBEsol": 2.6, "RPBE": 3.7, "spread": 1.9}}, "at_400_C": {"easiest direction": {"r²SCAN": -0.4, "PBEsol": -0.2, "RPBE": 1.2, "spread": 1.6}, "perfect crystal": {"r²SCAN": 7.0, "PBEsol": 7.5, "RPBE": 8.1, "spread": 1.1}}}}, "structures": {"of": "N as an interstitial, at the boundary, relaxed in r²SCAN", "cell_A": [[7.7624, 5.4888, 0.0], [-7.7624, 5.4888, 0.0], [3.8812, 0.0, 29.2921]], "boundary_at_z_A": 14.65, "symbols": "W W W W W W W W W W W W W W W W W W W W W W W W W W W W W W W W W W W W W W W W W W W W W W W W W W W W W W W W W W W W W W W W W W W W W W W W W W W W W W W W W W W W W W W W W W W W W W W W W W W W W W W W W W W W W W W W W W W W W W W W W W W W W W W W W W W W W W W W W W W W W W W W W W W W W W W W W W W W N", "lowest_form_A": [[10.36, 1.82, 26.9], [5.17, 0.93, 26.9], [7.76, 0.0, 26.98], [3.88, 0.0, 29.22], [6.48, 0.93, 29.29], [9.05, 1.82, 29.29], [10.36, 4.56, 26.9], [5.17, 3.67, 26.9], [7.76, 2.74, 26.98], [3.88, 2.74, 29.22], [6.48, 3.67, 29.29], [9.05, 4.56, 29.29], [10.36, 7.31, 26.9], [5.17, 6.42, 26.9], [7.76, 5.49, 26.98], [3.88, 5.49, 29.22], [6.48, 6.42, 29.29], [9.05, 7.31, 29.29], [10.36, 10.05, 26.9], [5.17, 9.16, 26.9], [7.76, 8.23, 26.98], [3.88, 8.23, 29.22], [6.48, 9.16, 29.29], [9.05, 10.05, 29.29], [1.29, 1.83, 2.2], [6.48, 0.92, 2.2], [3.88, 0.0, 2.22], [7.77, -0.0, 4.43], [5.18, 1.83, 4.44], [2.59, 0.92, 4.44], [6.48, 0.91, 6.67], [1.3, 1.83, 6.67], [3.9, -0.0, 6.67], [2.6, 0.92, 8.91], [5.19, 1.83, 8.91], [7.78, -0.0, 8.92], [3.9, -0.01, 11.13], [6.49, 0.91, 11.15], [9.07, 1.82, 11.15], [5.19, 1.83, 13.36], [2.67, 1.03, 13.28], [7.77, -0.01, 13.44], [3.86, -0.03, 15.68], [9.04, 0.91, 15.76], [6.46, 1.8, 15.76], [2.58, 1.83, 17.98], [5.15, 0.9, 17.97], [7.75, -0.0, 17.99], [3.87, -0.0, 20.21], [6.45, 1.82, 20.22], [9.04, 0.91, 20.22], [5.17, 0.91, 22.46], [10.34, 1.82, 22.46], [7.75, -0.0, 22.46], [3.88, -0.0, 24.68], [9.05, 0.91, 24.7], [6.47, 1.83, 24.7], [1.3, 4.57, 2.2], [6.48, 3.66, 2.2], [3.88, 2.74, 2.22], [7.77, 2.74, 4.43], [5.18, 4.57, 4.44], [2.59, 3.66, 4.44], [6.48, 3.66, 6.68], [1.3, 4.57, 6.67], [3.89, 2.74, 6.67], [2.6, 3.66, 8.91], [5.2, 4.57, 8.91], [7.78, 2.74, 8.92], [3.91, 2.76, 11.12], [6.49, 3.66, 11.15], [9.07, 4.57, 11.14], [5.18, 4.56, 13.36], [2.6, 3.7, 13.36], [7.76, 2.7, 13.44], [3.87, 2.74, 15.69], [9.02, 3.63, 15.79], [6.46, 4.55, 15.77], [2.58, 4.57, 17.98], [5.16, 3.65, 17.97], [7.74, 2.73, 18.01], [3.87, 2.74, 20.22], [6.45, 4.57, 20.22], [9.04, 3.65, 20.22], [5.17, 3.66, 22.46], [10.34, 4.57, 22.46], [7.75, 2.74, 22.46], [3.88, 2.74, 24.68], [9.05, 3.66, 24.7], [6.47, 4.57, 24.7], [1.29, 7.32, 2.2], [6.48, 6.4, 2.2], [3.88, 5.49, 2.22], [7.77, 5.49, 4.43], [5.19, 7.32, 4.44], [2.59, 6.4, 4.44], [6.48, 6.4, 6.67], [1.3, 7.32, 6.67], [3.89, 5.49, 6.68], [2.6, 6.4, 8.91], [5.2, 7.31, 8.91], [7.78, 5.49, 8.92], [3.9, 5.49, 11.13], [6.5, 6.4, 11.16], [9.07, 7.32, 11.14], [5.18, 7.3, 13.36], [2.61, 6.4, 13.37], [7.78, 5.46, 13.45], [3.88, 5.48, 15.68], [8.97, 6.52, 15.85], [6.46, 7.32, 15.77], [2.58, 7.31, 17.97], [5.16, 6.4, 17.98], [7.75, 5.48, 18.0], [3.87, 5.48, 20.21], [6.45, 7.31, 20.22], [9.04, 6.4, 20.22], [5.17, 6.4, 22.46], [10.34, 7.32, 22.46], [7.75, 5.49, 22.46], [3.88, 5.49, 24.68], [9.05, 6.4, 24.7], [6.47, 7.32, 24.7], [1.3, 10.06, 2.2], [6.48, 9.15, 2.2], [3.89, 8.23, 2.22], [7.77, 8.23, 4.43], [5.19, 10.06, 4.44], [2.59, 9.15, 4.44], [6.48, 9.14, 6.67], [1.3, 10.06, 6.67], [3.89, 8.23, 6.67], [2.6, 9.15, 8.91], [5.2, 10.06, 8.91], [7.78, 8.23, 8.91], [3.91, 8.22, 11.12], [6.49, 9.14, 11.15], [9.07, 10.06, 11.15], [5.19, 10.04, 13.36], [2.62, 9.12, 13.33], [7.78, 8.22, 13.44], [3.89, 8.18, 15.69], [9.04, 9.18, 15.76], [6.46, 10.05, 15.76], [2.57, 10.06, 17.99], [5.15, 9.15, 17.97], [7.74, 8.24, 18.01], [3.87, 8.23, 20.21], [6.45, 10.06, 20.22], [9.04, 9.15, 20.22], [5.17, 9.15, 22.46], [10.34, 10.06, 22.46], [7.75, 8.23, 22.46], [3.88, 8.23, 24.68], [9.05, 9.15, 24.7], [6.47, 10.06, 24.7], [1.95, -0.34, 14.56]], "top_of_the_easiest_route_A": [[10.36, 1.82, 26.9], [5.17, 0.93, 26.9], [7.76, 0.0, 26.98], [3.88, 0.0, 29.22], [6.48, 0.93, 29.29], [9.05, 1.82, 29.29], [10.36, 4.56, 26.9], [5.17, 3.67, 26.9], [7.76, 2.74, 26.98], [3.88, 2.74, 29.22], [6.48, 3.67, 29.29], [9.05, 4.56, 29.29], [10.36, 7.31, 26.9], [5.17, 6.42, 26.9], [7.76, 5.49, 26.98], [3.88, 5.49, 29.22], [6.48, 6.42, 29.29], [9.05, 7.31, 29.29], [10.36, 10.05, 26.9], [5.17, 9.16, 26.9], [7.76, 8.23, 26.98], [3.88, 8.23, 29.22], [6.48, 9.16, 29.29], [9.05, 10.05, 29.29], [1.29, 1.81, 2.2], [6.48, 0.9, 2.2], [3.88, -0.01, 2.22], [7.77, -0.03, 4.43], [5.18, 1.8, 4.44], [2.59, 0.89, 4.44], [6.48, 0.87, 6.67], [1.3, 1.79, 6.67], [3.89, -0.04, 6.67], [2.6, 0.86, 8.91], [5.18, 1.77, 8.91], [7.77, -0.05, 8.9], [3.88, -0.07, 11.13], [6.49, 0.85, 11.14], [9.07, 1.76, 11.14], [5.17, 1.74, 13.36], [2.59, 0.86, 13.37], [7.81, -0.12, 13.31], [3.87, 0.05, 15.69], [9.23, 1.14, 15.74], [6.42, 1.98, 15.87], [2.58, 1.89, 17.98], [5.16, 0.95, 17.98], [7.76, 0.05, 18.01], [3.88, 0.04, 20.23], [6.46, 1.87, 20.23], [9.05, 0.96, 20.22], [5.17, 0.94, 22.46], [10.35, 1.85, 22.46], [7.76, 0.03, 22.46], [3.88, 0.01, 24.68], [9.05, 0.93, 24.7], [6.47, 1.84, 24.7], [1.29, 4.56, 2.2], [6.48, 3.64, 2.2], [3.88, 2.73, 2.22], [7.77, 2.72, 4.43], [5.18, 4.54, 4.44], [2.59, 3.63, 4.44], [6.48, 3.62, 6.67], [1.3, 4.53, 6.67], [3.89, 2.7, 6.67], [2.6, 3.6, 8.9], [5.19, 4.52, 8.91], [7.77, 2.69, 8.91], [3.9, 2.67, 11.14], [6.49, 3.59, 11.16], [9.06, 4.51, 11.15], [5.17, 4.49, 13.36], [2.61, 3.59, 13.36], [7.75, 2.71, 13.42], [3.84, 2.8, 15.7], [9.05, 3.77, 15.78], [6.47, 4.64, 15.76], [2.58, 4.64, 17.96], [5.16, 3.72, 18.0], [7.77, 2.81, 18.0], [3.88, 2.79, 20.21], [6.47, 4.61, 20.22], [9.05, 3.7, 20.23], [5.17, 3.69, 22.46], [10.35, 4.6, 22.46], [7.76, 2.77, 22.47], [3.88, 2.76, 24.68], [9.05, 3.67, 24.7], [6.47, 4.59, 24.7], [1.29, 7.3, 2.2], [6.48, 6.39, 2.2], [3.88, 5.47, 2.22], [7.77, 5.46, 4.43], [5.18, 7.29, 4.44], [2.59, 6.38, 4.44], [6.48, 6.36, 6.67], [1.3, 7.28, 6.67], [3.89, 5.45, 6.67], [2.6, 6.35, 8.9], [5.18, 7.26, 8.91], [7.77, 5.43, 8.91], [3.9, 5.42, 11.12], [6.48, 6.34, 11.15], [9.06, 7.25, 11.15], [5.18, 7.23, 13.36], [2.64, 6.33, 13.33], [7.77, 5.43, 13.43], [3.92, 5.51, 15.69], [9.04, 6.5, 15.76], [6.47, 7.32, 15.76], [2.61, 7.39, 18.01], [5.17, 6.45, 17.99], [7.76, 5.55, 18.0], [3.88, 5.53, 20.23], [6.47, 7.36, 20.23], [9.05, 6.45, 20.22], [5.17, 6.43, 22.46], [10.35, 7.34, 22.46], [7.76, 5.52, 22.47], [3.88, 5.5, 24.68], [9.05, 6.42, 24.7], [6.47, 7.33, 24.7], [1.29, 10.05, 2.2], [6.48, 9.13, 2.2], [3.88, 8.22, 2.22], [7.77, 8.2, 4.43], [5.18, 10.03, 4.44], [2.59, 9.12, 4.44], [6.48, 9.1, 6.67], [1.3, 10.02, 6.67], [3.89, 8.19, 6.67], [2.59, 9.1, 8.91], [5.18, 10.01, 8.91], [7.77, 8.18, 8.91], [3.89, 8.17, 11.12], [6.48, 9.08, 11.13], [9.08, 9.98, 11.1], [5.13, 9.98, 13.32], [2.59, 9.07, 13.37], [7.76, 8.17, 13.42], [3.9, 8.27, 15.67], [9.05, 9.2, 15.76], [6.34, 9.98, 15.75], [2.59, 10.12, 17.98], [5.16, 9.18, 18.01], [7.75, 8.29, 17.98], [3.88, 8.27, 20.23], [6.47, 10.1, 20.22], [9.05, 9.19, 20.22], [5.18, 9.18, 22.46], [10.34, 10.09, 22.46], [7.76, 8.26, 22.46], [3.88, 8.25, 24.68], [9.05, 9.16, 24.7], [6.47, 10.08, 24.7], [7.49, 0.5, 15.12]]}, "run_times": ["search for forms and paths on the learned potential PET-MAD, 15 runs (128 to 157 atoms): 2 to 1,323 s each on 8 vCPUs (AMD EPYC, Intel Xeon).", "search for forms and paths on the learned potential PET-MAD (157 atoms): 6,812 s on 16 vCPUs (AMD EPYC).", "force constants on the learned potential PET-MAD, from which DFT's optimiser starts, 10 runs (156 to 157 atoms): 31 to 152 s each on 8 vCPUs (AMD EPYC, Intel Xeon).", "r²SCAN relaxations of forms, paths and saddles in the DFT code, 13 runs (156 to 157 atoms): 14 to 122 s each on one H100.", "r²SCAN single point, with a search for lower electronic states, in the DFT code, 17 runs (128 to 157 atoms): 38 to 74 s each on one H100.", "PBEsol stresses of the perfect crystal, for its lattice, in the DFT code (1 atoms): 4 s on 16 vCPUs (AMD EPYC).", "PBEsol single point, with a search for lower electronic states, in the DFT code, 8 runs (129 to 157 atoms): 16 to 44 s each on one H100.", "RPBE stresses of the perfect crystal, for its lattice, in the DFT code (1 atoms): 5 s on 16 vCPUs (AMD EPYC).", "RPBE single point, with a search for lower electronic states, in the DFT code, 8 runs (129 to 157 atoms): 18 to 32 s each on one H100.", "r²SCAN relaxations of forms, paths and saddles in the DFT code, 3 runs (128 to 129 atoms): 402 to 772 s each on 8 vCPUs (AMD EPYC 9755).", "PBEsol single point, with a search for lower electronic states, in the DFT code, 2 runs (128 atoms): 151 to 224 s each on 16 vCPUs (Intel Xeon, Intel Xeon 6975P-C).", "RPBE single point, with a search for lower electronic states, in the DFT code, 2 runs (128 atoms): 161 to 292 s each on 16 vCPUs (Intel Xeon, Intel Xeon 6975P-C).", "r²SCAN single point, with a search for lower electronic states, in the DFT code (128 atoms): 710 s on 16 vCPUs (Intel Xeon)."]}